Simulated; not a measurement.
{"formula": "La4SiTeS2", "space_group": "P2/m", "property": "optical response and colour of a metal", "method": {"name": "r²SCAN+rVV10", "program": "dft", "known_error": "In our tests on 21 metals, its reflectance near 633 nm missed the measured one by 4 percentage points in the median, but by 19 to 28 in copper, TiN and AuAl₂, and in an earlier test by 38 in VN."}, "notes": ["The spectrum is that of independent particles, without local fields or spin–orbit coupling. The free electrons' damping isn't calculated, but taken as 0.1 eV. The transitions between bands are smeared by 0.1 eV, and their lifetimes, which would smooth peaks and dips, are left out.", "A reflectance is a flat surface's at normal incidence, and the colour is that of its mirror reflection in daylight. They and ε are means over polarisations. The film is free-standing and has that mean ε, and the sunlight is AM1.5G. The sphere is far smaller than the wavelength, and a value for a range is a mean over photon energy.", "r²SCAN+rVV10 misplaces the f levels of La, so the transitions from or to them are unreliable.", "The lowest plasmon is taken as the first energy at which ε₁ rises through zero with an ε₂ under 2, or under 5 if that zero is sharp. The strongest peak of energy loss can lie far higher. Over 8 eV ε₁ often grazes zero, so the plasmon can be many eV wide, and another zero could have counted. Its energy hasn't been tested against measurement."], "values": {"unscreened_plasma_energy_of_free_electrons_eV": 3.34, "least_unscreened_plasma_energy_over_polarisations_eV": 2.92, "polarisation_of_plasmon_and_onset": "in the direction in which the crystal conducts best", "lowest_plasmon_eV": 11.38, "interband_onset_eV": null, "reflectance_percent": {"450 nm": 27, "550 nm": 25, "633 nm": 28, "650 nm": 29}, "permittivity_at_633_nm": {"ε1": 2.4, "ε2": 6.0}, "interband_ε2": {"0.5 eV": 17, "0.75 eV": 9.4, "1 eV": 5.8, "1.25 eV": 6.5, "1.5 eV": 7.5, "2 eV": 5.6, "3 eV": 5.9, "5 eV": 7.7}, "colour_CIELAB": {"L*": 58, "a*": 3, "b*": -2, "C*": 4}, "sunlight_absorbed_by_an_opaque_piece_percent": 62, "daylight_through_a_10_nm_film_percent": 57, "width_of_hyperbolic_range_eV": 0.0, "absorption_of_a_small_sphere_in_water_um2_per_um3": {"400 to 700 nm": 18, "700 to 1350 nm": 15}, "mean_interband_ε2_from_800_to_2500_nm": 8.6}, "structure": {"cell": {"a": 7.409, "b": 4.323, "c": 7.591, "beta": 109.3}, "sites": [["La", "2m", 0.2675, 0, 0.7717], ["La", "2n", 0.2565, 0.5, 0.2392], ["Si", "1a", 0, 0, 0], ["Te", "1f", 0, 0.5, 0.5], ["S", "1e", 0.5, 0.5, 0], ["S", "1g", 0.5, 0, 0.5]], "relaxed_in": "r²SCAN+rVV10", "starting_structure": "a calculated one from the Alexandria database"}, "ground_state": {"method": "r²SCAN+rVV10", "program": "dft", "energy_above_hull_meV_per_atom": 48, "magnetic_order": "none"}, "notes_on_the_results": {"notes": ["The free electrons' plasma energy is 3.34 eV (3.7 at 3° from a, 3.3 along b and 2.9 nearly perpendicular to the ab plane). The plasmon is given for light polarised in the direction in which the crystal conducts best. That polarisation's ε₁ first rises through zero at 1.24 eV, but with an ε₂ of 5.2 that is too damped to count as a plasmon. The lowest zero that is sharp, or has little loss, is the plasmon at 11.38 eV.", "Up to 8 eV, the mean ε₂ of the transitions between bands has local peaks of 7.5 at 1.5 eV and 8.1 at 5.3 eV. For light polarised in the direction in which the crystal conducts best, the ε₂ of the transitions between bands is already over 1 at 0.3 eV, the lowest energy that is looked at, so no onset is given. A clear window, in which it stays under 1 just above the plasmon, is looked for only where the plasmon lies under 5 eV.", "At 633 nm, depending on the polarisation, the reflectance runs from 26 to 29%, a contrast of 3 points.", "Between 0.5 and 5 eV, a small sphere of it in water absorbs with its most prominent peak at 1.11 eV, where its cross-section for each volume is 18 μm² per μm³ and ε is −3.0 + 4.5i for the polarisation that absorbs most. By 5 eV that cross-section has risen further, to 37. The sphere's plasmon needs ε₁ near −3.5 and a small ε₂.", "From 6.73 eV to 7.12 eV, ε₁ is negative for one polarisation and positive for another, and that is the widest of several such stretches. But to count as hyperbolic it has to be larger in size than ε₂ in both, and no such range is 0.05 eV wide. Within that stretch it comes nearest at 6.88 eV, where ε is −0.74 + 6.5i along b and 0.94 + 7.3i at 4° from c."]}, "run_times": {"this_property": ["r²SCAN+rVV10 single point with independent-particle optics (8 atoms, 250 k-points, 150 bands, k·p interpolation between the k-points): 44 s on 16 vCPUs (AMD EPYC)."]}}